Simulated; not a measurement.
{"material": "amorphous Hf₀.₉P₀.₁O₂.₀₅ on 3C-SiC", "family": "amorphous insulators on silicon, germanium and other cubic channels", "design": {"channel": "3C-SiC", "host": "Hf", "guest": "P", "share": 0.1, "nitrogen": 0}, "what": "one periodic stack of amorphous Hf₀.₉P₀.₁O₂.₀₅ and 3C-SiC(001), with two interfaces", "formula": "Hf23C60O71P2Si70", "method": "A stack is periodic, with two abrupt interfaces on 3C-SiC(001), and has no native oxide, interlayer, hydrogen or fixed charge. Both of the channel's faces end in Si. The insulator has just enough extra anions to take the electrons of the faces' cut bonds. The insulator was melted and quenched between the faces by the learned potential PET-MAD, with every mass set to 25 u, under restraints that keep the channel whole, its back bonds free of anions, the anions apart and the film unpolarised. Then r²SCAN relaxed it for up to about eight steps at one k-point, with the channel's inner planes held, and lined up the two sides by the potentials at their atoms. The insulator's edges are medians over 6 cells of the glass alone, which PET-MAD quenched and r²SCAN relaxed. They are from PBE0 with 1/ε∞ of exact exchange, in one snapshot of PET-MAD's zero-point and 300 K vibrations. The channel's edges are HSE06's at r²SCAN's lattice, with the valence edge raised as spin–orbit coupling raises r²SCAN's. The code is our DFT code, but for the channel's lattice and spin–orbit shift and the glass's ε∞, which are VASP's.", "check_against_measurements": {"summary": "This method failed its check, against internal photoemission from one group on 12 channels and photoemission from seven groups on silicon. Between channels, a change in the insulator's conduction edge over the channel's valence edge was 0.68 eV off (root mean square), where 0.5 was allowed and predicting no change gives 0.70. A change of insulator was 0.69 eV off for electrons, against 0.64, and 0.87 for holes, against 0.92. Without silica, both were about twice as far off as predicting no change. Against internal photoemission, the conduction edges of insulators other than silica lay 0.5 eV too low on silicon, on average, and 0.5 eV too high on germanium. Barriers for holes were 0.7 eV too high on average, and Al₂O₃'s and HfO₂'s on silicon 0.9 to 2.3 eV too high. Nine of the alloy channels weren't compared, SiGe among them. The channel's gap, which the barrier for electrons subtracts, is unchecked, as are the density, the permittivity and the bonds.", "properties": {}}, "caveats": ["The potential feels no long-range field, and it sets where the ions near the interface end up, and so the interface's dipole. Melting eight pairs again in r²SCAN moved their mean barriers by up to 0.7 eV, and the standard errors leave that out.", "A stack has a gap if r²SCAN gives it over 0.3 eV at its one k-point. The others are averaged in, and the mean is unsound if they are the majority.", "By our own rule, a cell is partly crystallised if its cations' strongest Bragg peak is over half a perfect crystal's. Glassy ones have 0.15 to 0.4 of it, and some lie between.", "The hybrid's gaps of these glasses can miss those of real films by about 2 eV either way. Silica's is 9.9 eV against a measured 8.9 (Afanas'ev and Stesmans, 2000)."], "this_stack": {"electron_barrier_ev": 2.795, "hole_barrier_ev": 1.383, "r2scan_gap_at_one_k_point_ev": 2.487}, "mean_of_all_stacks": {"electron_barrier_ev": 2.408, "hole_barrier_ev": 1.769, "percent_with_a_gap": 100.0}, "partly_crystallised": false, "strongest_bragg_peak_of_the_cations": 0.389, "mean_atom_of_the_channel_faces": {"bonds_to_insulator_anions": 2.0, "bonds_to_insulator_cations": 0.0, "bonds_along_the_face": 0.0, "share_with_under_four_bonds": 0.0}, "largest_force_left_ev_angstrom": 0.287, "quench_ps": 14.4, "structure_from_learned_potential": {"lattice_angstrom": [[8.708, 4.354, 0.0], [-4.354, 8.708, 0.0], [0.0, 0.0, 28.811]], "sites_fractional": [["Si", 0.0126, 0.0049, 0.452], ["Si", 0.3011, 0.1033, 0.4546], ["Si", 0.1607, 0.4012, 0.4601], ["Si", 0.5287, 0.503, 0.4553], ["Si", 0.3758, 0.7903, 0.4612], ["Si", 0.7247, 0.9196, 0.4574], ["Si", 0.5946, 0.1977, 0.453], ["Si", 0.8788, 0.2939, 0.4504], ["Si", 0.8055, 0.603, 0.4497], ["Si", 0.087, 0.6956, 0.4492], ["C", 0.2455, 0.2576, 0.4206], ["C", 0.3516, 0.9465, 0.4202], ["C", 0.4501, 0.6509, 0.4204], ["C", 0.5511, 0.3511, 0.4162], ["C", 0.6536, 0.0518, 0.4156], ["C", 0.7518, 0.7593, 0.4177], ["C", 0.8457, 0.4489, 0.4135], ["C", 0.9487, 0.1497, 0.4148], ["C", 0.051, 0.8513, 0.4146], ["C", 0.1438, 0.5447, 0.4157], ["Si", 0.0997, 0.2025, 0.3785], ["Si", 0.2027, 0.8993, 0.3781], ["Si", 0.3003, 0.5971, 0.3795], ["Si", 0.3973, 0.3038, 0.3798], ["Si", 0.502, 0.9973, 0.3795], ["Si", 0.5991, 0.7046, 0.3798], ["Si", 0.6973, 0.3992, 0.3765], ["Si", 0.7997, 0.0998, 0.3769], ["Si", 0.8995, 0.8027, 0.3773], ["Si", 0.9974, 0.4974, 0.3766], ["C", 0.15, 0.05, 0.34], ["C", 0.45, 0.15, 0.34], ["C", 0.35, 0.45, 0.34], ["C", 0.65, 0.55, 0.34], ["C", 0.55, 0.85, 0.34], ["C", 0.85, 0.95, 0.34], ["C", 0.75, 0.25, 0.34], ["C", 0.05, 0.35, 0.34], ["C", 0.95, 0.65, 0.34], ["C", 0.25, 0.75, 0.34], ["Si", 0.0, 0.0, 0.3022], ["Si", 0.3, 0.1, 0.3022], ["Si", 0.2, 0.4, 0.3022], ["Si", 0.5, 0.5, 0.3022], ["Si", 0.4, 0.8, 0.3022], ["Si", 0.7, 0.9, 0.3022], ["Si", 0.6, 0.2, 0.3022], ["Si", 0.9, 0.3, 0.3022], ["Si", 0.8, 0.6, 0.3022], ["Si", 0.1, 0.7, 0.3022], ["C", 0.25, 0.25, 0.2645], ["C", 0.35, 0.95, 0.2645], ["C", 0.45, 0.65, 0.2645], ["C", 0.55, 0.35, 0.2645], ["C", 0.65, 0.05, 0.2645], ["C", 0.75, 0.75, 0.2645], ["C", 0.85, 0.45, 0.2645], ["C", 0.95, 0.15, 0.2645], ["C", 0.05, 0.85, 0.2645], ["C", 0.15, 0.55, 0.2645], ["Si", 0.1, 0.2, 0.2267], ["Si", 0.2, 0.9, 0.2267], ["Si", 0.3, 0.6, 0.2267], ["Si", 0.4, 0.3, 0.2267], ["Si", 0.5, 1.0, 0.2267], ["Si", 0.6, 0.7, 0.2267], ["Si", 0.7, 0.4, 0.2267], ["Si", 0.8, 0.1, 0.2267], ["Si", 0.9, 0.8, 0.2267], ["Si", 1.0, 0.5, 0.2267], ["C", 0.15, 0.05, 0.1889], ["C", 0.45, 0.15, 0.1889], ["C", 0.35, 0.45, 0.1889], ["C", 0.65, 0.55, 0.1889], ["C", 0.55, 0.85, 0.1889], ["C", 0.85, 0.95, 0.1889], ["C", 0.75, 0.25, 0.1889], ["C", 0.05, 0.35, 0.1889], ["C", 0.95, 0.65, 0.1889], ["C", 0.25, 0.75, 0.1889], ["Si", 0.0, 0.0, 0.1511], ["Si", 0.3, 0.1, 0.1511], ["Si", 0.2, 0.4, 0.1511], ["Si", 0.5, 0.5, 0.1511], ["Si", 0.4, 0.8, 0.1511], ["Si", 0.7, 0.9, 0.1511], ["Si", 0.6, 0.2, 0.1511], ["Si", 0.9, 0.3, 0.1511], ["Si", 0.8, 0.6, 0.1511], ["Si", 0.1, 0.7, 0.1511], ["C", 0.25, 0.25, 0.1133], ["C", 0.35, 0.95, 0.1133], ["C", 0.45, 0.65, 0.1133], ["C", 0.55, 0.35, 0.1133], ["C", 0.65, 0.05, 0.1133], ["C", 0.75, 0.75, 0.1133], ["C", 0.85, 0.45, 0.1133], ["C", 0.95, 0.15, 0.1133], ["C", 0.05, 0.85, 0.1133], ["C", 0.15, 0.55, 0.1133], ["Si", 0.0966, 0.1995, 0.0748], ["Si", 0.203, 0.9031, 0.0748], ["Si", 0.3002, 0.6028, 0.0783], ["Si", 0.3989, 0.2987, 0.0764], ["Si", 0.4993, 0.0013, 0.0728], ["Si", 0.5991, 0.704, 0.0777], ["Si", 0.7022, 0.3952, 0.0762], ["Si", 0.7999, 0.0987, 0.0723], ["Si", 0.899, 0.8022, 0.0774], ["Si", 0.9994, 0.4987, 0.0783], ["C", 0.1483, 0.0524, 0.0346], ["C", 0.4465, 0.1551, 0.0342], ["C", 0.3468, 0.4535, 0.0426], ["C", 0.6515, 0.5505, 0.0442], ["C", 0.5508, 0.8471, 0.0361], ["C", 0.847, 0.9438, 0.0358], ["C", 0.7521, 0.2489, 0.0305], ["C", 0.0435, 0.3537, 0.0381], ["C", 0.9537, 0.6498, 0.0434], ["C", 0.2562, 0.7493, 0.0391], ["Si", 0.004, 0.9714, 1.0], ["Si", 0.2863, 0.134, 0.9958], ["Si", 0.1957, 0.4172, 0.006], ["Si", 0.501, 0.5018, 0.0096], ["Si", 0.408, 0.7753, 0.9989], ["Si", 0.7029, 0.8745, 0.9958], ["Si", 0.5859, 0.2244, 0.9935], ["Si", 0.9008, 0.3263, 0.9947], ["Si", 0.8, 0.604, 0.011], ["Si", 0.1036, 0.6947, 0.007], ["O", 0.267, 0.5361, 0.7887], ["Hf", 0.2091, 0.4483, 0.6542], ["O", 0.5886, 0.7351, 0.7083], ["O", 0.6224, 0.9321, 0.4998], ["O", 0.8195, 0.6857, 0.6507], ["O", 0.6447, 0.1216, 0.5778], ["O", 0.2845, 0.0363, 0.6827], ["O", 0.2704, 0.2315, 0.7904], ["Hf", 0.9448, 0.5228, 0.9045], ["O", 0.9626, 0.7274, 0.8897], ["O", 0.8481, 0.4831, 0.9752], ["Hf", 0.4906, 0.96, 0.6986], ["O", 0.4995, 0.8763, 0.6366], ["O", 0.7394, 0.2465, 0.4801], ["O", 0.98, 0.0465, 0.5832], ["O", 0.9545, 0.052, 0.9551], ["P", 0.8904, 0.284, 0.8006], ["O", 0.4568, 0.6276, 0.9784], ["Hf", 0.5199, 0.356, 0.697], ["O", 0.9657, 0.6891, 0.5648], ["O", 0.1544, 0.0526, 0.481], ["O", 0.7486, 0.3393, 0.7889], ["O", 0.7821, 0.4991, 0.8675], ["O", 0.5968, 0.673, 0.7961], ["Hf", 0.1775, 0.0628, 0.6145], ["Hf", 0.0264, 0.5012, 0.562], ["O", 0.1808, 0.1962, 0.871], ["Hf", 0.1673, 0.1966, 0.7247], ["O", 0.1772, 0.2689, 0.6219], ["Hf", 0.413, 0.6437, 0.742], ["O", 0.0941, 0.866, 0.6387], ["O", 0.14, 0.5544, 0.9766], ["O", 0.0107, 0.3404, 0.4815], ["O", 0.2396, 0.287, 0.976], ["O", 0.3622, 0.8457, 0.7401], ["O", 0.4135, 0.9913, 0.8518], ["O", 0.3908, 0.5469, 0.6814], ["O", 0.1254, 0.4738, 0.8816], ["Hf", 0.8262, 0.1812, 0.5999], ["O", 0.0135, 0.5017, 0.6347], ["O", 0.3379, 0.0182, 0.5769], ["Hf", 0.8997, 0.8369, 0.6057], ["O", 0.8772, 0.957, 0.4815], ["Hf", 0.5377, 0.9552, 0.5642], ["P", 0.9748, 0.81, 0.8441], ["O", 0.8664, 0.5889, 0.7405], ["O", 0.0005, 0.3969, 0.806], ["O", 0.5754, 0.1614, 0.9428], ["O", 0.223, 0.5509, 0.5926], ["O", 0.7961, 0.996, 0.6462], ["O", 0.8347, 0.8358, 0.8225], ["O", 0.7645, 0.7275, 0.9773], ["O", 0.8785, 0.2055, 0.8474], ["Hf", 0.1308, 0.8816, 0.7072], ["O", 0.8826, 0.3578, 0.5713], ["O", 0.6567, 0.9294, 0.9466], ["O", 0.2201, 0.7356, 0.4811], ["O", 0.9553, 0.305, 0.94], ["O", 0.827, 0.2685, 0.6678], ["O", 0.1894, 0.4719, 0.5114], ["O", 0.4569, 0.4249, 0.8557], ["Hf", 0.0692, 0.5645, 0.7625], ["O", 0.0588, 0.8268, 0.9771], ["O", 0.0523, 0.9506, 0.8572], ["O", 0.1658, 0.6746, 0.7153], ["O", 0.9381, 0.1858, 0.7626], ["Hf", 0.6104, 0.6901, 0.6348], ["O", 0.0777, 0.4007, 0.7146], ["O", 0.5513, 0.3805, 0.9775], ["Hf", 0.0036, 0.1431, 0.8972], ["O", 0.1567, 0.0107, 0.7639], ["O", 0.3846, 0.8424, 0.9498], ["Hf", 0.3598, 0.5941, 0.5422], ["Hf", 0.7522, 0.7781, 0.7553], ["O", 0.4315, 0.7798, 0.5156], ["O", 0.4484, 0.1519, 0.4809], ["O", 0.6947, 0.8156, 0.584], ["Hf", 0.2653, 0.3909, 0.8392], ["O", 0.9232, 0.8779, 0.7276], ["O", 0.6737, 0.9643, 0.7425], ["O", 0.5225, 0.4472, 0.7573], ["O", 0.6734, 0.5567, 0.4803], ["Hf", 0.8572, 0.4841, 0.6766], ["Hf", 0.8258, 0.077, 0.7059], ["Hf", 0.241, 0.0496, 0.8244], ["O", 0.572, 0.1581, 0.6981], ["Hf", 0.4771, 0.9957, 0.9176], ["O", 0.3029, 0.071, 0.9455], ["Hf", 0.6219, 0.4848, 0.8213], ["O", 0.3216, 0.3047, 0.6957], ["O", 0.0648, 0.7295, 0.81], ["O", 0.9494, 0.6407, 0.4779], ["O", 0.4401, 0.4581, 0.4992], ["O", 0.0351, 0.0893, 0.6858], ["O", 0.6538, 0.4812, 0.6632], ["O", 0.5006, 0.5909, 0.5887]]}, "structure_after_r2scan": {"lattice_angstrom": [[8.708, 4.354, 0.0], [-4.354, 8.708, 0.0], [0.0, 0.0, 28.811]], "sites_fractional": [["Si", 0.0124, 0.0047, 0.4506], ["Si", 0.3034, 0.1005, 0.4531], ["Si", 0.167, 0.3991, 0.4568], ["Si", 0.5325, 0.4985, 0.4528], ["Si", 0.3792, 0.7809, 0.4618], ["Si", 0.7257, 0.9141, 0.4545], ["Si", 0.5969, 0.1982, 0.4513], ["Si", 0.882, 0.2955, 0.4497], ["Si", 0.8075, 0.6048, 0.4479], ["Si", 0.0882, 0.698, 0.4483], ["C", 0.2476, 0.2558, 0.4189], ["C", 0.3542, 0.9425, 0.4199], ["C", 0.4505, 0.6467, 0.4194], ["C", 0.554, 0.349, 0.4138], ["C", 0.6547, 0.0506, 0.415], ["C", 0.7525, 0.7581, 0.4153], ["C", 0.8482, 0.4492, 0.4127], ["C", 0.95, 0.151, 0.4141], ["C", 0.0512, 0.8525, 0.4133], ["C", 0.1452, 0.5456, 0.4148], ["Si", 0.1005, 0.2023, 0.3781], ["Si", 0.2043, 0.8988, 0.3783], ["Si", 0.3007, 0.5971, 0.3792], ["Si", 0.3989, 0.3029, 0.3789], ["Si", 0.5023, 0.9964, 0.3797], ["Si", 0.5991, 0.7034, 0.3794], ["Si", 0.6998, 0.3993, 0.376], ["Si", 0.8006, 0.1, 0.3769], ["Si", 0.9005, 0.8029, 0.3767], ["Si", 0.9987, 0.4979, 0.3764], ["C", 0.15, 0.05, 0.34], ["C", 0.45, 0.15, 0.34], ["C", 0.35, 0.45, 0.34], ["C", 0.65, 0.55, 0.34], ["C", 0.55, 0.85, 0.34], ["C", 0.85, 0.95, 0.34], ["C", 0.75, 0.25, 0.34], ["C", 0.05, 0.35, 0.34], ["C", 0.95, 0.65, 0.34], ["C", 0.25, 0.75, 0.34], ["Si", 0.0, 0.0, 0.3022], ["Si", 0.3, 0.1, 0.3022], ["Si", 0.2, 0.4, 0.3022], ["Si", 0.5, 0.5, 0.3022], ["Si", 0.4, 0.8, 0.3022], ["Si", 0.7, 0.9, 0.3022], ["Si", 0.6, 0.2, 0.3022], ["Si", 0.9, 0.3, 0.3022], ["Si", 0.8, 0.6, 0.3022], ["Si", 0.1, 0.7, 0.3022], ["C", 0.25, 0.25, 0.2645], ["C", 0.35, 0.95, 0.2645], ["C", 0.45, 0.65, 0.2645], ["C", 0.55, 0.35, 0.2645], ["C", 0.65, 0.05, 0.2645], ["C", 0.75, 0.75, 0.2645], ["C", 0.85, 0.45, 0.2645], ["C", 0.95, 0.15, 0.2645], ["C", 0.05, 0.85, 0.2645], ["C", 0.15, 0.55, 0.2645], ["Si", 0.1, 0.2, 0.2267], ["Si", 0.2, 0.9, 0.2267], ["Si", 0.3, 0.6, 0.2267], ["Si", 0.4, 0.3, 0.2267], ["Si", 0.5, 1.0, 0.2267], ["Si", 0.6, 0.7, 0.2267], ["Si", 0.7, 0.4, 0.2267], ["Si", 0.8, 0.1, 0.2267], ["Si", 0.9, 0.8, 0.2267], ["Si", 1.0, 0.5, 0.2267], ["C", 0.15, 0.05, 0.1889], ["C", 0.45, 0.15, 0.1889], ["C", 0.35, 0.45, 0.1889], ["C", 0.65, 0.55, 0.1889], ["C", 0.55, 0.85, 0.1889], ["C", 0.85, 0.95, 0.1889], ["C", 0.75, 0.25, 0.1889], ["C", 0.05, 0.35, 0.1889], ["C", 0.95, 0.65, 0.1889], ["C", 0.25, 0.75, 0.1889], ["Si", 0.0, 0.0, 0.1511], ["Si", 0.3, 0.1, 0.1511], ["Si", 0.2, 0.4, 0.1511], ["Si", 0.5, 0.5, 0.1511], ["Si", 0.4, 0.8, 0.1511], ["Si", 0.7, 0.9, 0.1511], ["Si", 0.6, 0.2, 0.1511], ["Si", 0.9, 0.3, 0.1511], ["Si", 0.8, 0.6, 0.1511], ["Si", 0.1, 0.7, 0.1511], ["C", 0.25, 0.25, 0.1133], ["C", 0.35, 0.95, 0.1133], ["C", 0.45, 0.65, 0.1133], ["C", 0.55, 0.35, 0.1133], ["C", 0.65, 0.05, 0.1133], ["C", 0.75, 0.75, 0.1133], ["C", 0.85, 0.45, 0.1133], ["C", 0.95, 0.15, 0.1133], ["C", 0.05, 0.85, 0.1133], ["C", 0.15, 0.55, 0.1133], ["Si", 0.0964, 0.1989, 0.0753], ["Si", 0.2019, 0.9012, 0.0751], ["Si", 0.3003, 0.6016, 0.0779], ["Si", 0.3988, 0.2984, 0.0761], ["Si", 0.4998, 0.0002, 0.0731], ["Si", 0.5995, 0.7033, 0.0773], ["Si", 0.7011, 0.3967, 0.0757], ["Si", 0.7999, 0.0984, 0.0717], ["Si", 0.8991, 0.8024, 0.0761], ["Si", 0.9987, 0.5, 0.0782], ["C", 0.1471, 0.0496, 0.0361], ["C", 0.4463, 0.1534, 0.0337], ["C", 0.3467, 0.4518, 0.0414], ["C", 0.6509, 0.5513, 0.043], ["C", 0.5503, 0.8466, 0.0363], ["C", 0.8479, 0.9457, 0.0337], ["C", 0.7495, 0.2487, 0.0301], ["C", 0.0432, 0.3538, 0.0391], ["C", 0.9519, 0.6486, 0.0421], ["C", 0.254, 0.7471, 0.0387], ["Si", 0.0068, 0.9726, 0.9972], ["Si", 0.2843, 0.1257, 0.9987], ["Si", 0.1938, 0.4147, 0.006], ["Si", 0.5007, 0.5033, 0.008], ["Si", 0.4067, 0.7755, 0.9994], ["Si", 0.701, 0.876, 0.9951], ["Si", 0.5826, 0.2249, 0.9918], ["Si", 0.8983, 0.3271, 0.9967], ["Si", 0.7984, 0.6047, 0.0083], ["Si", 0.1019, 0.6929, 0.0055], ["O", 0.3152, 0.4808, 0.781], ["Hf", 0.2491, 0.3991, 0.6562], ["O", 0.6401, 0.6781, 0.7045], ["O", 0.6216, 0.9051, 0.4963], ["O", 0.8645, 0.6275, 0.648], ["O", 0.684, 0.0671, 0.5782], ["O", 0.3306, 0.9737, 0.6768], ["O", 0.3042, 0.1816, 0.7844], ["Hf", 0.974, 0.4848, 0.9053], ["O", 0.0159, 0.6789, 0.8871], ["O", 0.8453, 0.4804, 0.9738], ["Hf", 0.5336, 0.8943, 0.6955], ["O", 0.5411, 0.816, 0.6332], ["O", 0.7413, 0.2482, 0.4777], ["O", 0.0164, 0.9854, 0.5811], ["O", 0.9872, 0.0588, 0.9512], ["P", 0.9609, 0.2168, 0.8055], ["O", 0.4542, 0.6293, 0.977], ["Hf", 0.5677, 0.2901, 0.69], ["O", 0.0034, 0.6241, 0.5625], ["O", 0.155, 0.0533, 0.4787], ["O", 0.8116, 0.2593, 0.7979], ["O", 0.8242, 0.4576, 0.8642], ["O", 0.642, 0.603, 0.7913], ["Hf", 0.2153, 0.0085, 0.6131], ["Hf", 0.0625, 0.4368, 0.5625], ["O", 0.2694, 0.1508, 0.8679], ["Hf", 0.2163, 0.1347, 0.7195], ["O", 0.2102, 0.2108, 0.6235], ["Hf", 0.4777, 0.5764, 0.7404], ["O", 0.1412, 0.8056, 0.634], ["O", 0.1392, 0.5497, 0.9747], ["O", 0.016, 0.3433, 0.4804], ["O", 0.2324, 0.2798, 0.9753], ["O", 0.3954, 0.763, 0.7297], ["O", 0.4447, 0.9379, 0.8504], ["O", 0.4423, 0.4877, 0.6791], ["O", 0.1477, 0.3837, 0.8861], ["Hf", 0.8654, 0.1179, 0.6017], ["O", 0.0498, 0.4376, 0.6332], ["O", 0.3773, 0.9741, 0.5747], ["Hf", 0.9424, 0.777, 0.6035], ["O", 0.8753, 0.9576, 0.479], ["Hf", 0.572, 0.9052, 0.5647], ["P", 0.0264, 0.7528, 0.8397], ["O", 0.9036, 0.5232, 0.7388], ["O", 0.0617, 0.3409, 0.8028], ["O", 0.5572, 0.1655, 0.9408], ["O", 0.2615, 0.4837, 0.5921], ["O", 0.8403, 0.9334, 0.6471], ["O", 0.8833, 0.7754, 0.8193], ["O", 0.7601, 0.7295, 0.9754], ["O", 0.9838, 0.1538, 0.8537], ["Hf", 0.1806, 0.8131, 0.7025], ["O", 0.9202, 0.2895, 0.5708], ["O", 0.6508, 0.937, 0.9471], ["O", 0.22, 0.7411, 0.479], ["O", 0.9643, 0.3017, 0.9451], ["O", 0.8638, 0.2057, 0.6701], ["O", 0.2112, 0.4573, 0.5076], ["O", 0.5003, 0.3611, 0.8469], ["Hf", 0.1113, 0.5028, 0.7571], ["O", 0.0571, 0.824, 0.9757], ["O", 0.1118, 0.8839, 0.8474], ["O", 0.1848, 0.5987, 0.7023], ["O", 0.9984, 0.1166, 0.7661], ["Hf", 0.6575, 0.6324, 0.6314], ["O", 0.1167, 0.3333, 0.712], ["O", 0.551, 0.3819, 0.9759], ["Hf", 0.1088, 0.1764, 0.9119], ["O", 0.223, 0.9476, 0.7572], ["O", 0.3818, 0.8492, 0.9515], ["Hf", 0.3865, 0.5605, 0.5438], ["Hf", 0.8027, 0.7184, 0.754], ["O", 0.4374, 0.7484, 0.5152], ["O", 0.4511, 0.1499, 0.4777], ["O", 0.7399, 0.7633, 0.5802], ["Hf", 0.3059, 0.3344, 0.8324], ["O", 0.973, 0.8127, 0.7261], ["O", 0.7188, 0.9023, 0.7408], ["O", 0.5925, 0.3729, 0.7508], ["O", 0.6745, 0.5578, 0.4772], ["Hf", 0.8962, 0.4223, 0.6751], ["Hf", 0.8762, 0.0127, 0.7071], ["Hf", 0.2744, 0.9943, 0.8209], ["O", 0.6053, 0.0906, 0.6926], ["Hf", 0.4735, 0.9933, 0.9162], ["O", 0.2795, 0.0644, 0.9467], ["Hf", 0.6739, 0.4137, 0.817], ["O", 0.3682, 0.2495, 0.6918], ["O", 0.1051, 0.6566, 0.8062], ["O", 0.948, 0.6499, 0.4751], ["O", 0.457, 0.4357, 0.4967], ["O", 0.0791, 0.0229, 0.6835], ["O", 0.698, 0.42, 0.6546], ["O", 0.5404, 0.5488, 0.5838]]}, "definitions": "The barrier for holes is the channel's valence edge less the insulator's, and that for electrons is the insulator's conduction edge less the channel's. By our own rule, the glass's valence edge passes over one filled level for every 20 anions, which in oxides usually puts it 0.2 to 0.7 eV under the highest, and with nitrogen can put it further. Its conduction edge passes over up to as many empty levels that are spread over fewer than ten atoms.", "run_times": ["r²SCAN and HSE06 on the channel's crystal in our DFT code (8 atoms): 9 s on 16 vCPUs (AMD EPYC).", "melt, quench and vibrations of the glass with PET-MAD, 6 runs (110 atoms): 2,249 to 2,726 s each on 4 vCPUs (AMD EPYC).", "r²SCAN relaxation of the glass in our DFT code, 6 runs (110 atoms): 255 to 842 s each on 16 vCPUs (AMD EPYC).", "levels of the glass in our DFT code, once with HSE06 and twice with dielectric-dependent PBE0, 6 runs (110 atoms): 584 to 987 s each on 16 vCPUs (AMD EPYC, Intel Xeon).", "melt and quench of the insulator on the channel with PET-MAD, 10 runs (226 atoms): 1,140 to 4,640 s each on 16 vCPUs (AMD EPYC).", "r²SCAN relaxation of the stack in our DFT code, 10 runs (226 atoms): 101 to 424 s each on 16 vCPUs (AMD EPYC, Intel Xeon)."]}